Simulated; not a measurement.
{"formula": "Tl2Ca4O6(CO3)", "space_group": "Imm2", "property": "relaxed structure and formation energy", "method": {"name": "r²SCAN", "program": "our DFT code", "known_error": "On oxides and halides in our tests, it missed measured formation enthalpies by 0.07 eV per atom and volumes by 1% on average. Its competing phases and elements may have used any of our builds. Put on one zero, their energies agreed within 0.13 meV per atom in nine of ten, but about one magnetic run in fifty ended in another state."}, "notes": ["A learned potential took the relaxation's first steps, and DFT finished it. No distortion of lower symmetry was looked for, except any that an order of spins or orbitals brings, so the crystal may be unstable against one.", "The values with spin–orbit coupling rest on a further run, with no atom moved. All the others leave it out. In our tests on six compounds, our DFT code and VASP differed by 0.01 eV per atom on average in the coupling's effect on the formation energy.", "The hull is built from a list of measured and predicted phases of these elements, in the same method. Most of those were relaxed by a learned potential and then loosely by DFT, which in a few left the potential's cell as it was.", "Without spin–orbit coupling, which lowers free atoms of Tl, Pb, Bi and Po, the cohesive energy is too high.", "A label such as Ca1 counts that element's sites, in the structure's order.", "Our list of phases has no other structure of this formula, so none was compared.", "The relaxed crystal is itself among the listed phases, one from the Materials Project.", "The gap in r²SCAN is typically 20 to 30% too narrow, by our tests."], "structure": {"cell": {"a": 4.833, "b": 18.202, "c": 4.775}, "sites": [["Tl", "4d", 0, 0.2537, 0], ["Ca", "4d", 0, 0.1087, 0.487], ["Ca", "4d", 0, 0.3919, 0.5034], ["C", "2a", 0, 0, 1.0093], ["O", "2a", 0, 0, 0.7402], ["O", "4c", 0.2285, 0, 0.1462], ["O", "4d", 0, 0.1378, 0.9948], ["O", "4d", 0, 0.2502, 0.4997], ["O", "4d", 0, 0.3712, 0.0025]], "relaxed_in": "r²SCAN", "before_relaxation": {"source": "a calculated one from the Materials Project", "space_group": "Imm2", "cell": {"a": 4.907, "b": 18.499, "c": 4.831}, "sites": [["Tl", "4d", 0, 0.2537, 0], ["Ca", "4d", 0, 0.111, 0.4849], ["Ca", "4d", 0, 0.392, 0.5019], ["C", "2a", 0, 0, 0.9827], ["O", "2a", 0, 0, 0.7128], ["O", "4c", 0.2279, 0, 0.1175], ["O", "4d", 0, 0.1381, 0.9942], ["O", "4d", 0, 0.2501, 0.4994], ["O", "4d", 0, 0.371, 0.0007]]}}, "values": {"formation_energy_eV_per_atom": -2.219, "energy_above_hull_meV_per_atom": 6, "cohesive_energy_eV_per_atom": 5.07, "band_gap_eV": 1.76, "gap_is_direct": false, "least_direct_gap_eV": 2.72, "density_g_per_cm3": 5.73, "volume_Å3_per_atom": 13.13, "magnetic_order": "none", "formation_energy_with_spin_orbit_eV_per_atom": -2.209, "band_gap_with_spin_orbit_eV": 1.76, "least_direct_gap_with_spin_orbit_eV": 2.75, "dimensions_of_bonding": 3, "is_polar": true, "nearest_neighbours_Å": {"C–O": 1.28, "Tl–O": 2.11, "Ca–O": 2.32}, "neighbours": {"Tl": "6 O at 2.11 to 2.42 Å", "Ca1": "8 O at 2.32 to 2.79 Å", "Ca2": "7 O at 2.41 to 2.58 Å [distorted CaO₇ pentagonal bipyramid]", "C": "3 O at 1.28 Å", "O1": "1 C at 1.28 Å and 2 Ca at 2.32 Å", "O2": "1 C at 1.28 Å and 4 Ca (2 at 2.46 and 2 at 2.79 Å)", "O3 and O5": "1 Tl at 2.11 to 2.14 Å and 4 Ca at 2.41 to 2.48 Å", "O4": "4 Tl (2 at 2.39 and 2 at 2.42 Å) and 2 Ca at 2.58 Å"}, "shortest_distances_of_other_pairs_Å": {"Ca–C": 3.02, "Ca–Ca": 3.34, "Tl–Tl": 3.4, "Tl–Ca": 3.46}, "lowest_mixture_of_other_formulas": [{"formula": "Tl2Ca3O6", "space_group": "Pbam", "share_of_atoms": 0.688, "formation_energy_eV_per_atom": -2.131, "structure_is_from": "the Materials Project"}, {"formula": "CaCO3", "space_group": "R-3c", "share_of_atoms": 0.312, "formation_energy_eV_per_atom": -2.433, "structure_is_from": "the Materials Project"}], "energy_above_that_mixture_meV_per_atom": 6}, "notes_on_the_results": {"notes": ["Through its 6 O, Tl shares edges with 4 Tl and 8 Ca, and corners with 4 Tl (Tl–O–Tl 177°). Through its 8 O, Ca1 shares faces with 3 Ca, edges with 4 Tl, 2 Ca and 1 C, and corners with 7 Ca and 1 C. Through its 7 O, Ca2 shares faces with 2 Ca, edges with 4 Tl and 3 Ca, and corners with 7 Ca and 2 C. Through its 3 O, C shares edges with 2 Ca, and corners with 6 Ca.", "The formation energy is relative to hcp Tl, fcc Ca, graphite and O₂ molecules.", "No moments survive from a start with parallel spins.", "The band gap is indirect, from the zone-boundary point k = (0.5, 0, 0.5) to Γ. The least direct gap lies at Γ. Here k is in the reciprocal axes of the conventional cell."]}, "run_times": {"relaxation_and_ground_state": ["The learned potential PET-MAD, first guess at the structure, which DFT may not use (16 atoms): 10 s on 4 vCPUs (AMD EPYC).", "Our DFT code, r²SCAN single point, 3 runs (16 atoms): from 11 s (32 k-points) to 47 s (240 k-points) on 4 vCPUs (Intel Xeon), summing to 79 s.", "Our DFT code, r²SCAN relaxation (16 atoms, 48 k-points, 5 steps): 21 s on 4 vCPUs (Intel Xeon).", "Our DFT code, r²SCAN single point with band energies (16 atoms, 48 k-points, bands at 79 k-points): 19 s on 16 vCPUs (Intel Xeon).", "Our DFT code, r²SCAN single point with band energies (16 atoms, 48 k-points, bands at 19 k-points): 19 s on 4 vCPUs (Intel Xeon).", "Our DFT code, r²SCAN+SOC single point with band energies (16 atoms, 32 k-points, bands at 11 k-points): 10 s on 16 vCPUs (AMD EPYC).", "Together these used 16 vCPU-minutes."]}}